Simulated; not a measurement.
{"formula": "SrPd7Bi2P2", "space_group": "C2/m", "property": "plasma frequency and Fermi velocity", "method": {"name": "r²SCAN", "program": "The DFT code and BoltzTraP2 26.3.1", "known_error": "In our tests on 28 metals, its plasma frequencies missed the measured ones by 13% in the median and were mostly too high, most of all in the magnets Fe and FeSn, at 1.7 and 2.6 times the measured."}, "notes": ["BoltzTraP2 interpolated the bands from 1783 irreducible k-points. The sums over the Fermi surface are at 300 K, without spin–orbit coupling. The plasma frequency is Drude's, unscreened. All electrons are taken to have one mean free path λ, which isn't calculated. Correlations that make electrons heavier are left out."], "values": {"plasma_frequency_eV": 3.7, "rms_fermi_velocity_1e5_m_per_s": 5.08, "resistivity_times_mean_free_path_1e-16_ohm_m2": 19.5, "lowest_plasma_frequency_eV": 2.78, "highest_plasma_frequency_eV": 4.31, "resistivity_times_mean_free_path_along_best_axis_1e-16_ohm_m2": 14.6, "resistivity_times_mean_free_path_along_worst_axis_1e-16_ohm_m2": 34.6}, "structure": {"cell": {"a": 6.599, "b": 6.049, "c": 11.834, "beta": 90.43}, "sites": [["Sr", "2a", 0, 0, 0], ["Pd", "2b", 0, 0.5, 0], ["Pd", "4i", 0.3862, 0, 0.6102], ["Pd", "8j", 0.1148, 0.2435, 0.7604], ["Bi", "4i", 0.1763, 0, 0.4016], ["P", "4i", 0.3691, 0, 0.8209]], "relaxed_in": "r²SCAN", "starting_structure": "a calculated one from the Alexandria database"}, "ground_state": {"method": "r²SCAN", "program": "dft", "energy_above_hull_meV_per_atom": 101, "magnetic_order": "none"}, "notes_on_the_results": {"notes": ["The plasma frequency is 4.31 eV at 3° from a, 3.85 along b and 2.78 at 3° from the normal to the ab plane, with a root mean square of 3.70. On their own k-mesh, these sums have 0.40 states per eV and atom at the Fermi level.", "The resistivity times λ is 14.6 × 10⁻¹⁶ Ω m² along a, 17.7 along b and 34.6 normal to the ab plane, with a harmonic mean of 19.5."]}, "run_times": {"this_property": ["r²SCAN single point with band energies, 8 runs (12 atoms, 196 k-points): from 18 s (bands at 95 k-points) to 2.5 min (bands at 892 k-points) on 16 vCPUs (Intel Xeon), summing to 6.6 min.", "BoltzTraP2, band interpolation and Boltzmann transport, 4 runs (12 atoms, 8 bands): from 5 s (95 irreducible k-points) to 20 s (1,783 irreducible k-points) on 4 vCPUs (AMD EPYC), summing to 38 s.", "Together these used 1.8 vCPU-hours."]}}